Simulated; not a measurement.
{"formula": "Ba3Ga8Sn3", "space_group": "C2/m", "property": "relaxed structure and formation energy", "method": {"name": "r²SCAN", "program": "dft", "known_error": "On alloys and other crystals with few anions or none in our tests, it missed measured formation enthalpies by 0.05 eV per atom and volumes by 1.5% on average. Its competing phases and elements may have used any of our builds. Put on one zero, their energies agreed within 0.13 meV per atom in nine of ten, but about one magnetic run in fifty ended in another state."}, "notes": ["A learned potential took the relaxation's first steps, and DFT finished it. No distortion of lower symmetry was looked for, except any that an order of spins or orbitals brings, so the crystal may be unstable against one.", "The values with spin–orbit coupling rest on a further run, with no atom moved. All the others leave it out.", "The hull is built from a list of measured and predicted phases of these elements, in the same method. Most of those were relaxed by a learned potential and then loosely by DFT, which in a few left the potential's cell as it was.", "The states at the Fermi level are averaged over about 0.1 eV.", "A label such as Ba1 counts that element's sites, in the structure's order.", "The formation energy is relative to bcc Ba, α-Ga and grey Sn.", "Our list of phases has no other structure of this formula, so none was compared.", "r²SCAN puts grey tin, the reference for Sn, about 0.1 eV per atom too far below white tin, the metal (against the real difference in Mehl et al., arXiv:2010.07168). So a metal's formation energy can be about 0.1 eV too high for each Sn atom, as our fit to measured intermetallics also finds, with a wide scatter. That changes its energy above the hull only where elemental Sn is a competing phase."], "values": {"formation_energy_eV_per_atom": -0.391, "energy_above_hull_meV_per_atom": 121, "cohesive_energy_eV_per_atom": 3.15, "band_gap_eV": 0.0, "states_at_fermi_level_per_eV_per_atom": 0.33, "unenhanced_sommerfeld_coefficient_mJ_per_K2_per_mol_of_atoms": 0.79, "density_g_per_cm3": 6.19, "volume_Å3_per_atom": 25.4, "magnetic_order": "none", "formation_energy_with_spin_orbit_eV_per_atom": -0.391, "band_gap_with_spin_orbit_eV": 0.0, "states_at_fermi_level_with_spin_orbit_per_eV_per_atom": 0.33, "dimensions_of_bonding": 3, "is_polar": false, "nearest_neighbours_Å": {"Ga–Ga": 2.71, "Ga–Sn": 2.81, "Ba–Ga": 3.32}, "neighbours": {"Ba1": "12 Ga at 3.51 to 3.82 Å and 4 Sn at 3.55 Å", "Ba2": "11 Ga at 3.32 to 3.76 Å and 4 Sn (2 at 3.53 and 2 at 3.58 Å) [1 more Sn at 3.85 Å]", "Ga1": "4 Sn (2 at 2.81, 1 at 2.94 and 1 at 3.15 Å), 2 Ga at 3.30 Å and 4 Ba (2 at 3.36, 1 at 3.61 and 1 at 3.76 Å)", "Ga2": "5 Ga (3 at 2.71 and 2 at 3.10 Å), 1 Sn at 3.28 Å and 4 Ba (2 at 3.46, 1 at 3.51 and 1 at 3.67 Å)", "Ga3": "4 Ga (3 at 2.71 and 1 at 2.73 Å), 1 Sn at 2.91 Å and 5 Ba (2 at 3.51, 2 at 3.72 and 1 at 3.76 Å)", "Ga4": "5 Ga (1 at 2.73, 2 at 3.10 and 2 at 3.30 Å), 3 Sn (1 at 2.87 and 2 at 3.28 Å) and 4 Ba (1 at 3.32, 1 at 3.58 and 2 at 3.82 Å)", "Sn1": "8 Ga (2 at 3.15 and 6 at 3.28 Å) and 4 Ba at 3.53 Å [cuboctahedron]", "Sn2": "5 Ga at 2.81 to 2.94 Å and 4 Ba (2 at 3.55 and 2 at 3.58 Å) [1 more Ba at 3.85 Å]"}, "lowest_mixture_of_other_formulas": [{"formula": "BaGa4", "space_group": "I4/mmm", "share_of_atoms": 0.714, "formation_energy_eV_per_atom": -0.509, "structure_is_from": "the Materials Project"}, {"formula": "BaSn2", "space_group": "P-3m1", "share_of_atoms": 0.214, "formation_energy_eV_per_atom": -0.696, "structure_is_from": "the Materials Project"}, {"formula": "Sn", "share_of_atoms": 0.071}], "energy_above_that_mixture_meV_per_atom": 121}, "structure": {"cell": {"a": 17.761, "b": 4.746, "c": 10.488, "beta": 126.43}, "sites": [["Ba", "2a", 0, 0, 0], ["Ba", "4i", 0.3174, 0, 0.3165], ["Ga", "4i", 0.1488, 0, 0.8713], ["Ga", "4i", 0.1509, 0, 0.4161], ["Ga", "4i", 0.3287, 0, 0.6859], ["Ga", "4i", 0.4884, 0, 0.7034], ["Sn", "2c", 0, 0, 0.5], ["Sn", "4i", 0.3437, 0, 0.9773]], "relaxed_in": "r²SCAN", "before_relaxation": {"source": "a calculated one from the Alexandria database", "space_group": "C2/m", "cell": {"a": 17.813, "b": 4.816, "c": 10.565, "beta": 126.27}, "sites": [["Ba", "2a", 0, 0, 0], ["Ba", "4i", 0.3169, 0, 0.3167], ["Ga", "4i", 0.1462, 0, 0.8682], ["Ga", "4i", 0.1483, 0, 0.4155], ["Ga", "4i", 0.3281, 0, 0.6843], ["Ga", "4i", 0.4905, 0, 0.7061], ["Sn", "2c", 0, 0, 0.5], ["Sn", "4i", 0.342, 0, 0.9736]]}}, "notes_on_the_results": {"notes": ["No moments survive from a start with parallel spins."]}, "run_times": {"relaxation_and_ground_state": ["The learned potential PET-MAD, first guess at the structure, which DFT may not use (14 atoms): 12 s on 4 vCPUs (AMD EPYC).", "r²SCAN single point, 2 runs (14 atoms): 22 s (96 k-points, light settings) and 41 s (36 k-points, spin-polarised) on 4 vCPUs (Intel Xeon).", "r²SCAN single point, 2 runs (14 atoms): 9 s (96 k-points, spin-polarised, light settings) and 12 s (288 k-points) on 16 vCPUs (AMD EPYC).", "r²SCAN relaxation (14 atoms, 135 k-points, 7 steps): 25 s on 16 vCPUs (Intel Xeon).", "r²SCAN single point with band energies (14 atoms, 135 k-points, bands at 218 k-points): 32 s on 16 vCPUs (Intel Xeon).", "r²SCAN single point with density of states (14 atoms, 72 k-points, 576-point k-mesh for the density of states): 23 s on 16 vCPUs (Intel Xeon).", "r²SCAN+SOC single point with density of states (14 atoms, 72 k-points, 576-point k-mesh for the density of states): 70 s on 16 vCPUs (AMD EPYC).", "Together these used 51 vCPU-minutes."]}}